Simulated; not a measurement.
{"material": "amorphous SiO₂/largely crystalline HfO₂ with an oxide layer of 50% In and 50% Sr", "family": "dipole layers between amorphous silica and largely crystalline hafnia", "design": {"dopant": "Sr", "codopant": "In", "share": 50}, "added_cations_1e14_per_cm2": {"In": 3.63, "Sr": 3.63}, "method": "Learned potentials made this structure. NEP89 quenched the two films, and PET-MAD relaxed them, and then, with every mass set to 25 u, melted the middle of the stack at 5000 K, held it at 3200 K for 4.5 ps, cooled it to 1400 K in 9 ps and then to 100 K, and relaxed it. r²SCAN at 500 eV (PAW, Γ point, dipole correction) then relaxed it for up to 12 steps, towards 0.12 eV/Å. Atoms tagged 0 stayed where the potentials put them, and those tagged 2 moved as one body. The undoped stacks' and crystalline oxides' values were calculated beforehand in the DFT code, with the same PAW files. A threshold shift is the vacuum step of a blank, which is the same stack with a layer of HfO₂, less this stack's.", "check_against_measurements": "This method missed its check: for six elements, differences between mean shifts were 0.32 V off, where 0.25 was allowed and predicting no change gives 0.44. That supports a large change's direction, and not its size. The other quantities are unchecked. No measured shift was compared for In. Measured with Sr alone, in other stacks: the most negative of five caps of unknown dose (Kirsch et al., Applied Physics Letters, 2008), whose shifts were 0.25 to 0.6 V in size (Sivasubramani et al., VLSI Symposium 2007).", "limits": "There is no silicon channel, gate metal or fixed charge, and the layer was put at the interface by hand. The potentials have no explicit long-range electrostatics. PET-MAD's energies favour large dipoles more than r²SCAN's do, so it probably exaggerates differences between layers. The slab's free faces can set its gap. The melt's height is fixed by an assumed volume for each oxide, which the added thickness mostly repeats.", "note": "This is one small glass. Its step scatters from glass to glass by 0.6 to 1.2 V, depending on the layer, so only the mean of many is a prediction. A state's shares are as the DFT code divides it among the atoms, and another division would give other shares.", "zero_of_the_shifts": "The blank only adds HfO₂ to HfO₂, which should shift nothing, yet its vacuum step lies 0.26 ± 0.05 V from that of the stack with no layer, for an unknown cause. So the zero of these shifts is unsure by about that much, and those from the blank were mostly more negative than the measured ones.", "threshold_shift_of_all_cells_V": {"mean": -0.814, "standard_error": 0.07, "cells": 127, "mean_from_the_stack_with_no_layer": -0.549}, "r2SCAN": {"vacuum_step_hafnia_less_silica_eV": -0.78, "slab_gap_eV": 3.275, "highest_filled_state_shares": {"Si": 0.0, "O": 0.95, "Hf": 0.04, "Sr": 0.01, "In": 0.0}, "lowest_empty_state_shares": {"Si": 0.02, "O": 0.55, "Hf": 0.05, "Sr": 0.05, "In": 0.32}, "threshold_shift_V": -1.015, "largest_force_left_eV_per_angstrom": 0.11, "dopants": {"In": {"effective_coordination_number": 4.82, "oxygen_bond_angstrom": 2.121, "share_of_its_oxygens_on_Si": 0.2, "share_of_its_oxygens_on_Hf": 0.67}, "Sr": {"effective_coordination_number": 5.23, "oxygen_bond_angstrom": 2.496, "share_of_its_oxygens_on_Si": 0.24, "share_of_its_oxygens_on_Hf": 0.76}}, "Si_O_Si_bridges": 45, "oxygens_on_one_Si": 6, "O_O_bonds": 0}, "structure_from_the_learned_potentials": {"cell_angstrom": [10.5, 10.5, 29.0], "elements": "Si O O Si O O Si O O O O O O O O O O O Si Si O Si O O O O Si Si O O Si O O Si Si O Si O Si Si O O O O Si Si O O O O O O O Si Si O O O Si Si Si O O Si O O O Si O O O Si O O O O Hf O O O O Hf O O O O Hf O O O O O O Hf O Hf O O Hf O O O O Hf Hf Hf Hf Hf O Hf Hf Hf Hf O Hf Hf Hf O Hf O O O O Hf O Hf O O O O O O O O O O Hf O O Hf O Hf O O Sr O O O O O In O O In Sr In O Sr Sr O O In", "tags": "001001101000110110010000100110111011001001111000011011011100100101110101111211211112112222121222212212221121211121221122111221112212122211222112111111111111111111", "positions_angstrom": [[9.808, 4.388, 6.014], [6.827, 3.411, 7.808], [9.982, 6.342, 12.543], [0.954, 9.727, 6.462], [6.502, 7.398, 5.466], [5.193, 5.899, 9.278], [2.979, 4.499, 9.246], [2.878, 5.903, 8.37], [10.028, 8.83, 11.532], [0.759, 0.532, 5.476], [5.803, 4.938, 6.018], [9.678, 7.114, 7.47], [4.864, 3.251, 12.714], [3.831, 1.111, 11.649], [9.866, 4.404, 7.629], [3.676, 8.212, 9.749], [7.611, 9.623, 11.534], [4.779, 7.23, 7.303], [6.358, 0.833, 6.45], [8.837, 9.226, 10.527], [8.28, 4.0, 5.62], [10.03, 7.358, 5.906], [0.396, 3.266, 5.522], [7.738, 0.859, 7.348], [6.034, 3.851, 10.458], [0.888, 8.255, 5.78], [6.811, 3.658, 6.212], [0.392, 7.649, 12.268], [2.035, 9.824, 10.844], [4.859, 0.7, 7.166], [10.308, 4.076, 9.163], [5.311, 5.655, 12.428], [6.437, 1.235, 12.352], [3.263, 0.778, 7.6], [5.737, 4.293, 8.92], [3.394, 4.554, 10.838], [3.914, 7.117, 8.646], [10.159, 9.804, 7.484], [7.821, 0.423, 12.582], [6.037, 6.415, 6.661], [4.265, 3.652, 8.627], [10.342, 3.641, 12.204], [8.407, 7.834, 9.776], [1.45, 3.954, 9.18], [4.882, 4.408, 11.517], [0.844, 1.93, 6.326], [7.196, 6.24, 7.82], [6.655, 10.052, 5.469], [10.175, 5.834, 5.34], [1.238, 1.676, 11.199], [9.655, 5.176, 10.212], [2.39, 1.992, 6.89], [1.584, 7.286, 11.199], [2.541, 0.844, 10.718], [7.415, 8.677, 5.863], [0.974, 8.164, 13.681], [9.738, 2.69, 9.848], [3.058, 1.021, 9.187], [9.21, 0.554, 7.995], [8.287, 7.394, 8.238], [10.228, 2.256, 11.352], [6.299, 2.237, 5.605], [8.869, 8.301, 5.218], [2.742, 8.414, 11.113], [10.222, 1.77, 7.526], [7.98, 4.732, 12.5], [7.998, 10.356, 14.055], [4.904, 1.6, 12.771], [7.6, 8.695, 7.505], [9.039, 0.008, 9.54], [2.43, 9.941, 7.13], [9.418, 4.96, 11.866], [7.992, 0.186, 18.213], [8.793, 8.027, 17.849], [6.308, 5.501, 20.087], [6.336, 9.093, 23.77], [6.39, 4.218, 18.429], [4.401, 8.35, 18.262], [2.837, 9.096, 23.772], [9.961, 2.805, 19.582], [6.555, 8.799, 16.644], [9.989, 9.533, 18.441], [10.0, 10.242, 16.403], [4.582, 6.69, 21.768], [6.584, 6.443, 14.952], [3.237, 6.934, 15.777], [4.58, 2.692, 23.344], [9.834, 6.654, 23.729], [1.084, 9.415, 21.959], [2.834, 3.841, 23.782], [8.082, 5.424, 18.049], [6.332, 1.4, 23.715], [5.125, 5.848, 17.798], [2.834, 0.03, 22.238], [1.076, 1.444, 21.759], [6.336, 0.031, 22.242], [4.58, 1.44, 21.758], [0.712, 5.484, 18.004], [9.835, 0.034, 22.245], [9.836, 9.098, 23.777], [9.77, 5.492, 20.111], [4.585, 9.413, 21.953], [8.084, 1.444, 21.763], [4.586, 7.946, 23.348], [1.192, 1.739, 19.776], [8.039, 1.614, 19.658], [1.082, 2.692, 23.349], [4.773, 6.828, 19.592], [6.329, 3.841, 23.772], [0.924, 6.748, 19.589], [8.266, 6.916, 19.526], [9.7, 4.137, 18.094], [8.087, 7.947, 23.349], [6.316, 3.209, 15.446], [6.332, 5.281, 22.248], [2.833, 5.282, 22.254], [6.22, 9.604, 18.408], [10.225, 2.903, 16.619], [1.085, 7.948, 23.354], [9.832, 1.402, 23.719], [4.826, 8.607, 14.678], [2.932, 0.301, 20.091], [6.282, 2.845, 19.958], [9.834, 5.284, 22.255], [8.087, 6.692, 21.767], [2.852, 8.484, 14.589], [9.807, 0.309, 20.107], [6.273, 0.341, 20.118], [8.085, 4.166, 21.962], [8.088, 9.415, 21.956], [2.886, 6.071, 19.892], [2.834, 6.653, 23.725], [4.7, 0.516, 17.894], [2.83, 1.399, 23.71], [1.083, 4.168, 21.967], [6.337, 6.651, 23.719], [5.278, 7.333, 16.148], [1.283, 8.397, 18.455], [4.58, 4.164, 21.957], [8.082, 2.695, 23.349], [9.832, 3.843, 23.781], [4.507, 1.802, 19.584], [2.756, 2.896, 19.556], [1.08, 6.695, 21.771], [5.92, 7.931, 12.682], [2.445, 9.931, 15.906], [9.86, 8.065, 20.051], [3.575, 8.436, 12.469], [7.89, 2.884, 18.03], [2.586, 2.558, 16.082], [4.568, 2.035, 15.993], [9.139, 1.276, 12.072], [1.162, 0.572, 18.188], [1.056, 1.203, 16.175], [2.838, 4.679, 17.287], [6.501, 4.607, 13.941], [4.531, 1.036, 14.205], [8.21, 1.512, 15.982], [8.723, 8.376, 15.438], [4.793, 3.106, 17.878], [6.518, 8.05, 19.678], [2.847, 9.732, 18.028]]}, "structure_after_r2SCAN": {"cell_angstrom": [10.5, 10.5, 29.0], "elements": "Si O O Si O O Si O O O O O O O O O O O Si Si O Si O O O O Si Si O O Si O O Si Si O Si O Si Si O O O O Si Si O O O O O O O Si Si O O O Si Si Si O O Si O O O Si O O O Si O O O O Hf O O O O Hf O O O O Hf O O O O O O Hf O Hf O O Hf O O O O Hf Hf Hf Hf Hf O Hf Hf Hf Hf O Hf Hf Hf O Hf O O O O Hf O Hf O O O O O O O O O O Hf O O Hf O Hf O O Sr O O O O O In O O In Sr In O Sr Sr O O In", "tags": "001001101000110110010000100110111011001001111000011011011100100101110101111211211112112222121222212212221121211121221122111221112212122211222112111111111111111111", "positions_angstrom": [[9.808, 4.388, 6.014], [6.827, 3.411, 7.808], [10.215, 6.397, 12.546], [0.954, 9.727, 6.462], [6.502, 7.398, 5.466], [5.188, 5.908, 9.271], [3.005, 4.507, 9.242], [2.878, 5.903, 8.37], [10.11, 8.836, 11.497], [0.759, 0.532, 5.476], [5.803, 4.938, 6.018], [9.678, 7.114, 7.47], [4.9, 3.321, 12.685], [3.977, 1.152, 11.599], [9.866, 4.404, 7.629], [3.713, 8.317, 9.635], [7.731, 9.711, 11.54], [4.779, 7.23, 7.303], [6.358, 0.833, 6.45], [8.91, 9.25, 10.515], [8.28, 4.0, 5.62], [10.03, 7.358, 5.906], [0.396, 3.266, 5.522], [7.738, 0.859, 7.348], [6.046, 3.877, 10.446], [0.888, 8.255, 5.78], [6.811, 3.658, 6.212], [0.571, 7.722, 12.222], [2.111, 9.912, 10.89], [4.859, 0.7, 7.166], [10.397, 4.122, 9.127], [5.363, 5.728, 12.359], [6.612, 1.43, 12.111], [3.263, 0.778, 7.6], [5.739, 4.289, 8.914], [3.401, 4.588, 10.833], [3.914, 7.117, 8.646], [10.159, 9.804, 7.484], [7.939, 0.586, 12.493], [6.037, 6.415, 6.661], [4.265, 3.652, 8.627], [10.448, 3.735, 12.197], [8.412, 7.869, 9.775], [1.514, 3.91, 9.102], [4.9, 4.46, 11.502], [0.844, 1.93, 6.326], [7.196, 6.24, 7.82], [6.655, 10.052, 5.469], [10.175, 5.834, 5.34], [1.386, 1.802, 11.204], [9.882, 5.294, 10.152], [2.39, 1.992, 6.89], [1.71, 7.363, 11.105], [2.652, 0.918, 10.722], [7.415, 8.677, 5.863], [1.19, 8.299, 13.59], [9.817, 2.772, 9.85], [3.107, 1.039, 9.176], [9.21, 0.554, 7.995], [8.287, 7.394, 8.238], [10.367, 2.36, 11.328], [6.299, 2.237, 5.605], [8.869, 8.301, 5.218], [2.854, 8.503, 11.039], [10.222, 1.77, 7.526], [8.1, 4.954, 12.242], [8.134, 10.635, 13.989], [5.094, 1.695, 12.659], [7.6, 8.695, 7.505], [9.079, 0.037, 9.538], [2.43, 9.941, 7.13], [9.605, 5.088, 11.785], [8.53, 0.549, 17.873], [9.298, 8.4, 17.528], [6.876, 5.874, 19.757], [6.896, 9.488, 23.431], [6.943, 4.566, 18.12], [4.922, 8.69, 17.97], [3.398, 9.49, 23.433], [10.524, 3.178, 19.23], [7.029, 9.074, 16.326], [10.525, 9.888, 18.121], [10.491, 10.594, 16.053], [5.142, 7.085, 21.429], [6.917, 6.711, 14.647], [3.633, 7.156, 15.62], [5.14, 3.087, 23.005], [10.394, 7.049, 23.39], [1.644, 9.81, 21.62], [3.394, 4.236, 23.442], [8.625, 5.786, 17.698], [6.892, 1.794, 23.376], [5.647, 6.166, 17.499], [3.394, 0.425, 21.899], [1.636, 1.839, 21.42], [6.896, 0.425, 21.903], [5.14, 1.834, 21.419], [1.277, 5.818, 17.689], [10.395, 0.429, 21.906], [10.396, 9.492, 23.438], [10.315, 5.865, 19.769], [5.145, 9.808, 21.614], [8.644, 1.838, 21.424], [5.146, 8.341, 23.009], [1.745, 2.125, 19.434], [8.598, 1.978, 19.32], [1.642, 3.087, 23.01], [5.315, 7.174, 19.277], [6.889, 4.236, 23.432], [1.477, 7.102, 19.253], [8.807, 7.273, 19.196], [10.248, 4.505, 17.744], [8.647, 8.341, 23.01], [6.768, 3.395, 15.181], [6.892, 5.676, 21.909], [3.393, 5.676, 21.915], [6.787, 9.939, 18.075], [10.776, 3.277, 16.273], [1.645, 8.343, 23.015], [10.392, 1.797, 23.38], [5.13, 8.836, 14.421], [3.488, 0.674, 19.747], [6.858, 3.219, 19.655], [10.394, 5.679, 21.916], [8.648, 7.087, 21.428], [3.158, 8.646, 14.432], [10.349, 0.683, 19.77], [6.815, 0.71, 19.772], [8.645, 4.561, 21.623], [8.648, 9.81, 21.617], [3.431, 6.425, 19.589], [3.394, 7.048, 23.386], [5.246, 0.84, 17.566], [3.39, 1.794, 23.371], [1.643, 4.563, 21.628], [6.897, 7.046, 23.38], [5.7, 7.655, 15.9], [1.812, 8.742, 18.127], [5.14, 4.558, 21.618], [8.642, 3.09, 23.01], [10.392, 4.238, 23.442], [5.077, 2.165, 19.274], [3.318, 3.263, 19.244], [1.64, 7.09, 21.432], [6.122, 7.974, 12.468], [2.856, 10.166, 15.659], [10.396, 8.435, 19.713], [3.766, 8.469, 12.329], [8.445, 3.242, 17.699], [3.118, 2.825, 15.842], [5.07, 2.23, 15.781], [9.314, 1.346, 12.008], [1.672, 0.925, 17.866], [1.561, 1.517, 15.836], [3.377, 4.958, 16.987], [6.74, 4.832, 13.763], [4.903, 1.084, 14.1], [8.752, 1.89, 15.659], [9.189, 8.715, 15.136], [5.359, 3.436, 17.591], [7.06, 8.405, 19.347], [3.371, 10.082, 17.75]]}, "run_times": ["melt and quench of 2 cells with the learned potential PET-MAD, 64 runs (162 atoms): 3,182 to 5,678 s each on 4 vCPUs (AMD EPYC, Intel Xeon).", "r²SCAN relaxation, 128 runs (162 atoms): 132 to 921 s each on 16 vCPUs (AMD EPYC, Intel Xeon).", "HSE06 single point, 4 runs (162 atoms): 503 to 770 s each on 16 vCPUs (AMD EPYC)."]}